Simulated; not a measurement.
{"formula": "GaPO4", "space_group": "P3_121", "property": "Seebeck coefficient against doping and temperature", "of": {"carriers": "electrons"}, "method": {"name": "Boltzmann equation at a constant relaxation time, on r²SCAN's bands with spin–orbit coupling", "program": "The DFT code and BoltzTraP2 26.3.1", "known_error": "In our only tests with gaps over 1 eV in r²SCAN, on three oxides and TiCoSb, whose gaps reach 2.2 eV, it fell short of all 14 measured coefficients, typically by a third. Our checks add no k-points between the lines that a note describes, so a value can occasionally be off by several times what they show, above all where many bands cross near an edge, as in a supercell."}, "notes": ["Each mass is that of one parabolic band with as many electrons and the same conductivity or Seebeck coefficient.", "The values without an axis are for grains of all orientations side by side.", "While one sign of carrier conducts, the coefficient depends on how the relaxation time changes with energy, and not on its length. The second set of values has scattering in proportion to the density of states, which in doped crystals missed measurements by more, nearly always falling short, and sometimes had the wrong sign.", "The highest power factor is sought among the dopings of 10¹⁷ to 10²¹ per cm³ that give the coefficient the carriers' own sign, and leave the Fermi level within 0.5 eV of the gap.", "Doping only moves the Fermi level in the static crystal's bands, which is crude at 10²¹ per cm³. Phonon drag and polarons are left out, and whether the crystal can be so doped or so heated isn't calculated.", "The remaining notes are on the crystal's structure and ground state.", "The gap in r²SCAN is typically 20 to 30% too narrow, by our tests."], "structure": {"cell": {"a": 4.904, "c": 11.082}, "sites": [["Ga", "3a", 0.4561, 0, "1/3"], ["P", "3b", 0.4559, 0, "5/6"], ["O", "6c", 0.0886, 0.6808, 0.2746], ["O", "6c", 0.1343, 0.7259, 0.7951]], "relaxed_in": "r²SCAN", "starting_structure": "a measured one from the Crystallography Open Database"}, "values": {"net_doping_per_cm3": [1e+18, 1e+19, 1e+20, 1e+21], "seebeck_coefficient_microvolt_per_K": {"300 K": [-405, -214, -69, null], "600 K": [-495, -299, -125, null], "900 K": [-548, -351, -167, null]}, "seebeck_coefficient_with_scattering_by_density_of_states_microvolt_per_K": {"300 K": [-360, -173, -45, null], "600 K": [-448, -254, -88, null], "900 K": [-499, -303, -124, null]}, "seebeck_coefficient_by_axis_microvolt_per_K": {"a": {"300 K": [-405, -214, -69, null], "600 K": [-495, -299, -125, null], "900 K": [-548, -351, -167, null]}, "c": {"300 K": [null, null, -69, null], "600 K": [-495, -300, -125, null], "900 K": [-548, -351, -167, null]}}, "conductivity_over_relaxation_time_1e18_per_ohm_m_s": {"300 K": [0.055, 0.55, 5.3, null], "600 K": [0.054, 0.54, 5.2, null], "900 K": [0.052, 0.52, 5.1, null]}, "conductivity_over_relaxation_time_by_axis_1e18_per_ohm_m_s": {"a": {"300 K": [0.054, 0.54, 5.2, null], "600 K": [0.053, 0.53, 5.1, null], "900 K": [0.051, 0.51, 5.0, null]}, "c": {"300 K": [null, null, 5.5, null], "600 K": [0.056, 0.55, 5.4, null], "900 K": [0.054, 0.54, 5.3, null]}}, "fermi_level_above_the_conduction_band_bottom_eV": {"300 K": [-0.06, 0.01, 0.15, null], "600 K": [-0.17, -0.04, 0.13, null], "900 K": [-0.3, -0.12, 0.11, null]}, "conductivity_mass_in_electron_masses": {"300 K": [0.51, 0.51, 0.53, null], "600 K": [0.52, 0.53, 0.54, null], "900 K": [0.54, 0.54, 0.55, null]}, "seebeck_mass_in_electron_masses": {"300 K": [0.5, 0.5, 0.51, null], "600 K": [0.51, 0.51, 0.51, null], "900 K": [0.51, 0.51, 0.51, null]}, "highest_power_factor_over_relaxation_time_1e10_W_per_m_K2_s": {"300 K": 2.9, "600 K": 8.1, "900 K": 15}, "doping_at_that_power_factor_per_cm3": {"300 K": 3e+19, "600 K": 9e+19, "900 K": 2e+20}, "seebeck_coefficient_at_that_power_factor_microvolt_per_K": {"300 K": -131, "600 K": -132, "900 K": -136}, "gap_of_these_bands_eV": 5.41}, "ground_state": {"method": "r²SCAN", "program": "dft", "energy_above_hull_meV_per_atom": 0, "magnetic_order": "none"}, "notes_on_the_results": {"notes": ["The bands have a gap of 5.41 eV, against a gap of 5.41 eV without spin–orbit coupling.", "Within 0.3 eV of their bottom, the conduction bands have minima at Γ (one valley).", "The sums count the calculated bands' states within 1.2 eV of the band edges, with BoltzTraP2's limit on the Fermi function's argument (fd._FD_XMAX) set to 60. For the second set, our script finds the mean squared velocity at each energy in bins of 0.005 meV, on up to eight randomly shifted k-meshes.", "BoltzTraP2 interpolated the bands from 205 k-points that symmetry leaves distinct, and misses further points near the edges by about 1 meV. The crystal's lattice planes lie up to 11.1 Å apart, so each k-point near a band edge was put on a line of 12 across the zone, at right angles to those planes. As a check, the sums were repeated with lines of half as many, and with a Fourier series that is smoother from one line to the next, each time with other random shifts. That changes the given tables of Seebeck coefficients and conductivities by 4% or less, with a coefficient's size taken as at least 86 μV/K and at most 500. Any that it changes by over 5%, or doesn't give, is null, as is an axis's coefficient wherever its conductivity is. So is any mass or power factor that rests on one, or itself changes by over 10%, or whose best doping isn't settled.", "A Seebeck coefficient is also null where the Fermi level would lie over 0.5 eV beyond the gap, which wasn't calculated."]}, "run_times": {"this_property": ["r²SCAN+SOC single point with band energies, 4 runs (18 atoms, 50 k-points): from 20 s (bands at 12 k-points) to 3.0 min (bands at 146 k-points) on 16 vCPUs, summing to 4.2 min.", "BoltzTraP2, band interpolation and Boltzmann transport, 3 runs (18 atoms, 24 bands): from 27 s (136 irreducible k-points) to 36 s (205 irreducible k-points) on 4 vCPUs (AMD EPYC), summing to 92 s.", "BoltzTraP2, band interpolation and search for valleys (18 atoms, 24 bands, 65 irreducible k-points): 3 s on 4 vCPUs (Intel Xeon).", "Together these used 74 vCPU-minutes."]}}